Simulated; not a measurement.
{"formula": "Ag2InAsSe4", "space_group": "P1", "property": "electric field gradients and quadrupole couplings", "method": {"name": "r²SCAN+rVV10", "program": "dft", "known_error": "In our tests on 74 crystals, 83 quadrupole couplings of various elements lay typically 10% from the measured ones, and within 25% four times in five, though small ones can be far off."}, "notes": ["The gradients are for atoms at rest. Vzz is the tensor's principal value of largest size. A coupling is the size of eQVzz/h, for the isotope's tabulated quadrupole moment Q (Stone, IAEA, INDC(NDS)-0833, 2021). A site's number counts its element's sites in the structure's order.", "Spin–orbit coupling is left out, which can move the gradients at and beside In. In our tests it moved some heavy elements' by next to nothing, and Bi's in Bi₂Se₃ by over half.", "The remaining notes are on the crystal's structure and ground state.", "r²SCAN+rVV10 puts Cu's and Ag's filled d levels too high, so such a compound's gap is typically 0.6 to 1.1 eV too narrow, and can close."], "caution": "Some of these results are doubtful; see the notes after them.", "values": {"sites": {"Ag1": {"Vzz_1e21_V_per_m2": -6.28, "asymmetry": 0.63}, "Ag2": {"Vzz_1e21_V_per_m2": -2.4, "asymmetry": 0.33}, "In": {"Vzz_1e21_V_per_m2": -8.85, "asymmetry": 0.89, "isotope": "115In", "quadrupole_coupling_size_MHz": 165, "highest_NQR_line_MHz": 25.7}, "As": {"Vzz_1e21_V_per_m2": -10.3, "asymmetry": 0.23, "Vzz_axis": "at 66° to its shortest bond (to Se)", "isotope": "75As", "quadrupole_coupling_size_MHz": 77.4, "highest_NQR_line_MHz": 39.0}, "Se1": {"Vzz_1e21_V_per_m2": 24.7, "asymmetry": 0.58}, "Se2": {"Vzz_1e21_V_per_m2": 13.2, "asymmetry": 0.72}, "Se3": {"Vzz_1e21_V_per_m2": 21.7, "asymmetry": 0.3}, "Se4": {"Vzz_1e21_V_per_m2": 24.7, "asymmetry": 0.72}}}, "structure": {"cell": {"a": 4.176, "b": 6.867, "c": 6.779, "alpha": 81.27, "beta": 71.57, "gamma": 91.04}, "sites": [["Ag", "1a", 0, 0, 0], ["Ag", "1a", 0.2463, 0.7743, 0.5511], ["In", "1a", 0.5165, 0.4987, 0.0401], ["As", "1a", 0.7974, 0.2607, 0.5124], ["Se", "1a", 0.2799, 0.127, 0.2704], ["Se", "1a", 0.6077, 0.8485, 0.8089], ["Se", "1a", 0.8698, 0.5923, 0.2908], ["Se", "1a", 1.0568, 0.3693, 0.7579]], "relaxed_in": "r²SCAN+rVV10", "starting_structure": "a calculated one from the Alexandria database"}, "ground_state": {"method": "r²SCAN+rVV10", "program": "dft", "energy_above_hull_meV_per_atom": 39, "magnetic_order": "none"}, "notes_on_the_results": {"notes": ["By Löwdin's projections, As's p orbital along the axis of Vzz holds 1.05 electrons, and the two across it 0.88 each on average. These counts move charge from anions to cations, so they compare only between sites with like neighbours, and to about 0.03 electron. In our tests an imbalance of under 0.2 electron followed the gradient poorly.", "Where the asymmetry is near 1, Vzz's sign and axis say little.", "The remaining notes are on the crystal's structure and ground state.", "The crystal's relaxation moved far from the starting structure."]}, "run_times": {"this_property": ["r²SCAN+rVV10 single point with electric field gradients (8 atoms, 240 k-points): 21 s on 16 vCPUs (AMD EPYC).", "r²SCAN+rVV10 single point (8 atoms, 240 k-points): 26 s on 16 vCPUs (AMD EPYC).", "Together these used 13 vCPU-minutes."]}}